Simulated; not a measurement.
{"fragment": "H", "formula": "H", "covered_by": "C2H5*, 6 in the cell, or 4.3 a nm²", "face": "Al₃Ta(110)", "about": "Part of a network of reactions for the thermal atomic layer deposition of Al3Ta on itself. The slab was cut from the crystal at rev-vdW-DF2's lattice (a = 3.846, c = 8.550 Å), and is 8.1 Å thick, with its lowest 57% of atoms held and Al outermost. In rev-vdW-DF2 it had the lowest surface energy of 23 endings of 9 low-index faces that aren't polar, each in its smallest cell, at chemical potentials midway between those of the film's equilibria with its two neighbouring solids. In rev-vdW-DF2's tests of this slab with Cl, CO and an adatom, a finer k-mesh than the energies' moved an energy of adsorption by up to 0.01 eV (0.7%), a wider cell (where the site was the same) by 0.01 eV (0.6%), and more held layers by 0.04 eV (2.3%), where the percentages are of those energies' mean size.", "method": "Plane-wave PAW DFT in our DFT code. rev-vdW-DF2 made the structures and vibrations, from starts that learned potentials proposed, and r²SCAN+rVV10, optB88-vdW and RPBE are single points on those structures. optB88-vdW is close kin to rev-vdW-DF2, so their agreement shows little. RPBE has no dispersion, so it binds large fragments too weakly, to the slab and to each other. A star marks what is adsorbed. Energies are electronic, with no zero-point energy unless they say so. PET-MAD ran with D3 dispersion. The slab is Al66Ta18, with its lowest 48 atoms held, in a cell of 1.40 nm² by 25 Å, with a dipole correction. Its k-mesh is 2×2 shifted for structures and 3×3 for energies, which are extrapolated from a Gaussian smearing of 0.2 eV. Each energy had a search for lower electronic states. rev-vdW-DF2's also tested for a magnet, and the other methods have spin only where it found one. In a bond or a structure the slab's atoms are marked (s) and the layer's (l), and z is from the slab's highest atom under the layer alone. Atoms count as bonded within 1.22 times the sum of their covalent radii plus 0.1 Å, and hollows of different stacking aren't told apart. Wavenumbers are with the slab held still, so by the reduced mass the stretch of a bond to one of its atoms is too low, by up to about half where that atom is much the lighter. The layer is held still too, so the stretch of a heavy atom's bond to one of its light atoms can be several times too low. The layer's copies are spectators, and whatever the equation names is added to them. Every structure has that same count, which stay whole on the slab but are arranged anew, and its energy is taken against the layer alone, as its own search arranged it, which needn't be the lowest way. What is added can squeeze the spectators into the rest of a small cell, which can cost more than on a wide face at this coverage. Only a metal atom that is added, bare or in a complex, may bond to spectators, and not if one of its ligands is their like. Any other bond to one counts as another species, and so as another step. Whether such a layer would form, or last at a process's temperature, isn't tested here.", "the_layer_alone_in_rev-vdW-DF2": {"copies_by_their_bonds": {"C to 1 Al": 6}}, "known_errors": ["Against 9 binding energies of H, O and small molecules on Ru, Rh and Ir, derived from measurements, the mean absolute error was 0.33 eV (29% of the mean size) in rev-vdW-DF2, 0.49 (43%) in r²SCAN+rVV10, 0.33 (29%) in optB88-vdW and 0.29 (25%) in RPBE. In rev-vdW-DF2, all of them were too strong. RPBE's error is mostly that of NH₃ and two alkanes, which it binds too weakly or not at all. In rev-vdW-DF2, 7 differences between them of over 0.2 eV (0.61 on average) were 25% off, and 100% had the right sign. So rev-vdW-DF2 missed our pass mark (0.2 eV and 25%, with differences under 50% off and 85% right in sign). Trends between faces are barely tested. No measured case had a halogen, a precursor or a large ligand, or was on Mo or a compound.", "That check is of clean faces. Among spectators only two values were checked, water's binding among O on Ru and CO's barrier to burning among O on Rh (with 0.44 of a layer, against the measured 0.5), and the mean absolute error was 0.18 eV (20% of the mean size) in rev-vdW-DF2, 0.33 (37%) in r²SCAN+rVV10, 0.18 (21%) in optB88-vdW and 0.27 (30%) in RPBE. These are too few for a pass.", "A lower arrangement may exist. A fragment that is no step's reactant has seldom had such a start.", "Of 161 random states and tops on covered faces, a search twice as long from another seed found one lower by over 0.1 eV for 29 (18%), by 1.12 eV at most, and only a higher one for 25. It found one for 1 of the 2 that had none.", "In 14 random cases with no spin in the narrower cells, VASP's r²SCAN+rVV10 gave the saddles' heights over their two ends within 0.008 eV of this program's on average (1.0% of their mean size), and 0.04 eV at worst."], "search": "The learned potential PET-MAD relaxed 68 starts, and then 32 changes to the lowest. Some were set aside, as a spectator broke up (8 starts); a spectator rose out of contact with the slab (2 starts). Another learned potential relaxed the lowest again. DFT relaxed 5 of the proposed structures.", "reaction": "0.5 H2(g) → H*", "its_energy_eV": {"covered": {"rev-vdW-DF2": -0.39, "r²SCAN+rVV10": -0.49, "optB88-vdW": -0.36, "RPBE": -0.22, "range": "0.27 eV, 74% of their mean size (0.13 eV without RPBE)", "signs": "agree"}, "clean": {"rev-vdW-DF2": 0.06, "r²SCAN+rVV10": 0.05, "optB88-vdW": 0.05, "RPBE": 0.14}}, "rise_from_the_clean_face_eV": {"rev-vdW-DF2": -0.45, "r²SCAN+rVV10": -0.54, "optB88-vdW": -0.41, "RPBE": -0.36, "range": "0.18 eV, 41% of their mean size (0.13 eV without RPBE)", "signs": "agree"}, "in_rev-vdW-DF2": {"bonded": "H to 1 Al and 1 Ta", "bonded_on_the_clean_face": "H to 2 Al", "bonds_to_the_slab_Å": {"H1–Ta(s)": [1.87], "H1–Al(s)": [1.95]}, "bader_charge_e": "not given, as its basins were doubtful", "work_function_eV": {"the_layer_alone": 4.52, "with_it": 4.46}, "wavenumbers_cm-1": "424 602 1502", "to_the_nearest_spectators_Å": ["H1–H(l) 2.28", "H1–H(l) 3.13", "H1–H(l) 3.61"], "structure_Å": "H1 0.00 0.00 0.12; Ta(s) 0.14 0.76 -1.58; Al(s) -1.25 -1.38 -0.45; H(l) -0.41 -0.30 2.34; H(l) 1.15 1.91 2.32; H(l) -1.79 2.20 2.36"}, "run_times": ["a search for a fragment's layers with the learned potential PET-MAD (210 atoms): 9,324 s on 16 vCPUs (AMD EPYC).", "anneals by molecular dynamics, and relaxations with a learned potential, and not DFT (126 atoms): 102 s on one shared H100.", "relaxations with a learned potential, and not DFT, 2 runs (126 to 127 atoms): 2 s each on one shared H100.", "rev-vdW-DF2 relaxation of a slab in our DFT code, 10 runs (126 to 127 atoms): 174 to 533 s each on 16 vCPUs (AMD EPYC, Intel Xeon).", "rev-vdW-DF2 single point on a slab in our DFT code, with a search for lower electronic states, 4 runs (126 to 127 atoms): 58 to 438 s each on 16 vCPUs (AMD EPYC, Intel Xeon).", "a search for a fragment's poses with the learned potential PET-MAD (85 atoms): 38 s on 16 vCPUs (Intel Xeon).", "a search for a fragment's poses among spectators with the learned potential PET-MAD (127 atoms): 521 s on 16 vCPUs (AMD EPYC).", "r²SCAN+rVV10 single point on a slab in our DFT code, with a search for lower electronic states, 2 runs (126 to 127 atoms): 157 to 201 s each on 16 vCPUs (AMD EPYC).", "optB88-vdW single point on a slab in our DFT code, with a search for lower electronic states, 2 runs (126 to 127 atoms): 66 to 215 s each on 16 vCPUs (Intel Xeon).", "RPBE single point on a slab in our DFT code, with a search for lower electronic states, 2 runs (126 to 127 atoms): 37 to 56 s each on 16 vCPUs (AMD EPYC).", "rev-vdW-DF2 force constants of an adsorbate by finite differences in our DFT code (127 atoms): 103 s on 16 vCPUs (AMD EPYC)."]}